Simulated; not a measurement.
{"formula": "TaC", "space_group": "Fm-3m", "property": "the elastic constants, and the bulk, shear and Young's moduli", "method": {"name": "small strains, starting from the crystal as relaxed in revPBE", "program": "our DFT code", "run_in": "revPBE", "as_run": ["Our DFT code strained the relaxed crystal, in revPBE."], "in_general": "The cell is strained slightly along each independent direction, its atoms are relaxed, and the elastic constants are read from the stresses, in the ground state's own method and magnetic order. The moduli are Hill's means for a dense polycrystal at 0 K. They say how a perfect crystal gives at first, and nothing of when it yields or breaks. Our DFT code, VASP or ABINIT gives the forces and stresses, and our own scripts fit the constants to them. Outside our DFT code they also relax the atoms, and they correct VASP's stress for its cutoff."}, "notes": ["Our DFT code strained the relaxed crystal, in revPBE."], "structure": {"cell": {"a": 4.49}, "sites": [["Ta", "4a", 0, 0, 0], ["C", "4b", 0.5, 0.5, 0.5]], "relaxed_in": "revPBE", "starting_structure": "a measured one from the Crystallography Open Database"}, "values": {"bulk_modulus_in_GPa": 317, "shear_modulus_in_GPa": 215, "Young's_modulus_in_GPa": 526}, "notes_on_the_results": {"notes": ["Elastic constants in GPa (atoms relaxed under strains of about 2%): C₁₁ = 704, C₁₂ = 124, C₄₄ = 175.", "A polycrystal, by Hill's mean: bulk modulus 317 GPa, shear modulus 215 GPa, Young's modulus 526 GPa, Poisson's ratio 0.22."]}, "run_times": {"this_calculation": ["Our DFT code, revPBE relaxation in a fixed cell for the elastic constants, 2 runs (2 atoms, 26×26×26 k-mesh, 1 step): 3 to 4 s each on 16 vCPUs (AMD EPYC)."]}}